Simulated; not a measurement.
{"formula": "CsV2O5", "space_group": "P2_1/c", "property": "effective masses", "method": {"name": "r²SCAN+U without spin–orbit coupling or phonons, as the bare bands' conductivity masses, averaged over each edge's carriers at 300 K", "program": "The DFT code and BoltzTraP2 26.3.1"}, "notes": ["A carrier's mass is the harmonic mean over directions.", "The distance to the next band is the least at one k-point, among the states within 0.1 eV of the edge.", "The masses are averaged over magnetic domains.", "The moments are held in their order, which a real crystal may have lost at 300 K. Another order, even of nearly the same energy, can halve or double a heavy mass.", "Values are capped at 50 mₑ. A heavier mass is only rough, and the interpolation's noise can make it far too light.", "These masses can depend strongly on the U, and with the same U two codes differed by a quarter in one of our tests. Real carriers in such a crystal may hop as small polarons, which are left out.", "The remaining notes are on the crystal's structure and ground state.", "r²SCAN+U can choose the wrong magnetic order, or give one to a crystal that really has none.", "A U can give moments to a compound with one d electron that really has none, as it does the metal SrVO₃, and VO₂, whose ions really pair."], "caution": "Some of these results are doubtful; see the notes after them.", "structure": {"cell": {"a": 7.206, "b": 9.827, "c": 7.8, "beta": 90.81}, "sites": [["Cs", "4e", 0.1064, 0.1242, 0.2276], ["V", "4e", 0.3775, 0.7054, 0.5116], ["V", "4e", 0.385, 0.0234, 0.6641], ["O", "4e", 0.169, 0.6799, 0.5832], ["O", "4e", 0.1782, 0.077, 0.6192], ["O", "4e", 0.3878, 0.6294, 0.3127], ["O", "4e", 0.4316, 0.6141, 0.9793], ["O", "4e", 0.4567, 0.1327, 0.859]], "relaxed_in": "r²SCAN+U (U = 1 eV on V)", "starting_structure": "a calculated one from the Materials Project"}, "values": {"electron_mass_mₑ": 16, "electron_masses_by_direction_mₑ": {"along b": 8.8, "at 2° from the normal to the ab plane": 15, "at 2° from a": "over 50"}, "electron_density_of_states_mass_mₑ": 10, "effective_density_of_conduction_states_at_300_K_per_cm3": 8.1e+20, "distance_to_the_next_conduction_band_of_its_spin_eV": 0.0, "hole_mass_mₑ": 19, "hole_masses_by_direction_mₑ": {"along b": 11, "along c": 16, "along a": "over 50"}, "hole_density_of_states_mass_mₑ": 11, "effective_density_of_valence_states_at_300_K_per_cm3": 9.3e+20, "distance_to_the_next_valence_band_of_its_spin_eV": 0.02}, "ground_state": {"method": "r²SCAN+U", "program": "dft", "energy_above_hull_meV_per_atom": 0, "magnetic_order": "antiferromagnetic"}, "notes_on_the_results": {"notes": ["Electrons: 8.82 mₑ along b, 14.7 at 2° from the normal to the ab plane and 130 at 2° from a, with a harmonic mean of 15.9. Their density-of-states mass, with all bands and valleys, is 10.1 mₑ. At the edge's own wavevector, the next band of its spin lies 0.06 eV higher. Among the states within 0.1 eV of the edge, that vertical distance falls to zero.", "Holes: 10.9 mₑ along b, 16.0 along c and over 1500 along a, with a harmonic mean of 19.3. Their density-of-states mass, with all bands and valleys, is 11.1 mₑ. At the edge's own wavevector, the next band of its spin lies 0.08 eV lower. Among the states within 0.1 eV of the edge, that vertical distance falls to about 0.02 eV.", "The gap of these bands, 1.92 eV, is well under HSE06's, 3.27, but HSE06 can overstate the gaps of such compounds, so either may be the nearer.", "The magnetic cell is twice as large as the crystal's primitive cell. That folds the bands, so the next band can be the same one, brought from another wavevector.", "A check of the slopes at some points suggests that the interpolation makes the holes about 8% too heavy."], "on_the_method": {"known_error": "We have no test on magnets or on bands as narrow as its electrons' and holes', whose masses depend strongly on the functional and the U, and whose real carriers often hop as small polarons."}}, "run_times": {"this_property": ["r²SCAN+U single point with band energies, 8 runs (64 atoms, 54 k-points, spin-polarised): from 2.7 min (bands at 31 k-points) to 10 min (bands at 160 k-points) on 16 vCPUs (AMD EPYC), summing to 50 min.", "BoltzTraP2, band interpolation and Boltzmann transport (64 atoms, 36 bands, 232 irreducible k-points): 10 s on 4 vCPUs (Intel Xeon).", "Together these used 13 vCPU-hours."]}}